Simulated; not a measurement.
{"formula": "AlTaS4", "space_group": "P2/m", "property": "phonon spectrum", "method": {"name": "harmonic phonons by finite displacements in r²SCAN+rVV10", "program": "Our DFT code for the forces and phonopy 4.13 for the dynamical matrices, with our own scripts for the force constants, their interpolation and the sums", "known_error": "In our tests of r²SCAN, 11 of 136 crystals with a measured structure had an imaginary mode, and in 7 crystals whose lowest mode was at 20i to 73i cm⁻¹, VASP's lay within 9 cm⁻¹ of it. Those tests had phonopy's usual interpolation, and not this one, which hasn't been tested against measurement. It's least sure for the softest sound waves, which it can make too stiff or too soft, above all in layers, chains or molecules."}, "notes": ["The force constants are from frozen waves at 8 distinct wavevectors, on a superlattice that is at least 6 Å across.", "The band gap in r²SCAN+rVV10 is too small for Born charges, so the LO–TO splitting is left out near Γ, and the top of each band of modes may be too low. So may the highest frequency, and any gap between the bands may be too wide or not be real.", "The zone's boundary is listed only where a wave doubles the cell.", "A negative frequency is an imaginary one.", "Wavevectors q are in the reciprocal axes of the conventional cell.", "The values leave out spin–orbit coupling."], "caution": "Some of these results are doubtful; see the notes after them.", "structure": {"cell": {"a": 6.035, "b": 3.431, "c": 6.254, "beta": 109.13}, "sites": [["Al", "1a", 0, 0, 0], ["Ta", "1e", 0.5, 0.5, 0], ["S", "2m", 0.2567, 0, 0.7553], ["S", "2n", 0.237, 0.5, 0.2262]], "relaxed_in": "r²SCAN+rVV10", "starting_structure": "a calculated one from the Alexandria database"}, "values": {"has_imaginary_modes": true, "most_imaginary_frequency_cm-1": -153, "most_imaginary_at": "Γ", "highest_frequency_cm-1": 426, "optical_frequencies_at_gamma_cm-1": [-153, 54, 105, 149, 184, 186, 223, 275, 298, 312, 315, 334, 342, 384, 417], "frequencies_at_zone_boundary_cm-1": {"q = (0, 0, 1/2)": [-150, 18, 22, 44, 75, 99, 146, 185, 192, 223, 277, 295, 311, 318, 334, 351, 379, 424], "q = (1/2, 0, 0)": [-145, 35, 74, 78, 101, 130, 179, 200, 218, 230, 279, 286, 299, 338, 356, 360, 371, 426], "q = (1/2, 0, 1/2)": [-143, 43, 78, 87, 96, 132, 173, 200, 214, 229, 279, 286, 308, 338, 340, 363, 370, 410], "q = (1/2, 1/2, 1/2)": [-58, 64, 75, 133, 154, 174, 176, 222, 232, 283, 286, 309, 312, 315, 337, 364, 386, 414], "q = (0, 1/2, 0)": [-53, 35, 136, 151, 189, 190, 192, 209, 222, 262, 292, 310, 318, 325, 343, 349, 376, 404], "q = (1/2, 1/2, 0)": [-53, 64, 82, 130, 155, 177, 180, 223, 228, 282, 291, 306, 312, 322, 339, 354, 384, 411], "q = (0, 1/2, 1/2)": [-52, 41, 132, 147, 185, 189, 195, 204, 223, 260, 292, 307, 320, 330, 336, 351, 377, 403]}, "dispersion_cm-1": {"(ζ, 0, 0)": {"ζ = 0": [-153, 0, 0, 0, 54, 105, 149, 184, 186, 223, 275, 298, 312, 315, 334, 342, 384, 417], "ζ = 1/8*": [-151, 11, 24, 39, 61, 126, 147, 187, 194, 220, 275, 296, 312, 314, 335, 346, 384, 417], "ζ = 1/4*": [-148, 22, 48, 66, 77, 142, 155, 202, 210, 212, 276, 292, 309, 320, 336, 354, 382, 420], "ζ = 3/8*": [-146, 31, 67, 76, 94, 134, 172, 204, 215, 225, 278, 288, 303, 337, 340, 359, 377, 424], "ζ = 1/2": [-145, 35, 74, 78, 101, 130, 179, 200, 218, 230, 279, 286, 299, 338, 356, 360, 371, 426]}, "(0, ζ, 0)": {"ζ = 0": [-153, 0, 0, 0, 54, 105, 149, 184, 186, 223, 275, 298, 312, 315, 334, 342, 384, 417], "ζ = 1/8*": [-109, 20, 37, 60, 88, 114, 178, 187, 193, 236, 277, 296, 298, 313, 339, 351, 380, 406], "ζ = 1/4*": [13, 49, 83, 87, 136, 163, 181, 191, 254, 263, 276, 284, 297, 320, 334, 362, 380, 381], "ζ = 3/8*": [-41, 42, 121, 139, 163, 185, 194, 203, 243, 269, 285, 302, 309, 330, 344, 355, 360, 396], "ζ = 1/2": [-53, 35, 136, 151, 189, 190, 192, 209, 222, 262, 292, 310, 318, 325, 343, 349, 376, 404]}, "(0, 0, ζ)": {"ζ = 0": [-153, 0, 0, 0, 54, 105, 149, 184, 186, 223, 275, 298, 312, 315, 334, 342, 384, 417], "ζ = 1/8*": [-152, 9, 12, 20, 57, 105, 149, 183, 187, 223, 275, 297, 312, 314, 334, 343, 384, 418], "ζ = 1/4*": [-151, 15, 20, 35, 65, 104, 148, 183, 190, 222, 275, 297, 313, 314, 334, 346, 382, 420], "ζ = 3/8*": [-150, 17, 22, 42, 72, 101, 147, 184, 191, 223, 276, 295, 311, 317, 334, 349, 380, 423], "ζ = 1/2": [-150, 18, 22, 44, 75, 99, 146, 185, 192, 223, 277, 295, 311, 318, 334, 351, 379, 424]}}, "density_of_states": {"bin_width_cm-1": 25, "percent_of_modes": [1, 4, 5, 4, 3, 5, 6, 8, 6, 4, 3, 12, 9, 7, 9, 5, 3, 0], "percent_imaginary": 4.7}, "mean_frequency_cm-1": null, "zero_point_energy_meV_per_atom": null, "vibrational_entropy_J_per_K_mol_atoms": null, "isochoric_heat_capacity_J_per_K_mol_atoms": null}, "ground_state": {"method": "r²SCAN+rVV10", "program": "our DFT code", "energy_above_hull_meV_per_atom": 47, "magnetic_order": "none"}, "notes_on_the_results": {"notes": ["For the interpolation, each force constant is shared among its pair's periodic images, with weights that fall as the seventh power of their distance, and the shares are then adjusted to meet Born and Huang's conditions of rotational invariance and zero stress. That leaves the modes at the superlattice's own wavevectors as they were calculated.", "With so small a gap the electrons are smeared by 0.15 eV, as a metal's are, which can put some of them across it.", "There are imaginary modes at 8 of the 8 wavevectors that were calculated. The lowest calculated mode is 153i cm⁻¹ at Γ. It has 53% of its kinetic energy on S and 43% on Ta, and moves the atoms mostly along b. S moves furthest. So the crystal would distort at 0 K, unless zero-point motion prevents it. Heat can make such a structure stable, which harmonic phonons can't show.", "The sums over the modes don't count as values, since they need every mode to be real. With every imaginary mode, which is 4.7% of all, taken as a real one of the same size, the sums over the zone give a mean frequency of 230 cm⁻¹, a zero-point energy of 42.7 meV per atom, and at 298 K an entropy of 28.6 and a heat capacity of 22.1 J/(K·mol of atoms).", "The dispersion's lines are in the reciprocal axes of the conventional cell, and run from Γ up to the wave that doubles the primitive cell. A point with * is interpolated, which is least sure for the lowest branches, and can make a real mode imaginary, or an imaginary one real. On a superlattice under 10 Å across, a low mode with * can be off by half or more, as one was in our test of HfVGe. Without the LO–TO splitting, its longitudinal modes may be too low at ζ = 0, and any interpolated point is less sure.", "The remaining notes are on the crystal's structure and ground state.", "In r²SCAN+rVV10, a gap as narrow as this crystal's is often half the real one, or less."]}, "run_times": {"this_property": ["Our DFT code, r²SCAN+rVV10 single point, 59 runs: from 8 s (6 atoms, 768 k-points) to 31 s (12 atoms, 384 k-points) on 16 vCPUs (AMD EPYC), summing to 19 min.", "phonopy, phonon spectrum and thermal properties from given force constants (6 atoms): 2 s on 4 vCPUs (AMD EPYC).", "phonopy, phonon spectrum and thermal properties from given force constants (6 atoms): 1 s on 1 vCPU (Intel Xeon).", "phonopy, phonon density of states from given force constants (6 atoms): 1 s on 1 vCPU (Intel Xeon).", "phonopy, phonon dispersion from given force constants (6 atoms): 1 s on 1 vCPU (Intel Xeon).", "Together these used 5.1 vCPU-hours."]}}